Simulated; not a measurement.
{"formula": "Ba4Nb2O9", "space_group": "P-3m1", "property": "electric field gradients and quadrupole couplings", "method": {"name": "r²SCAN", "program": "dft", "known_error": "In our tests on 74 crystals, 83 quadrupole couplings of various elements lay typically 10% from the measured ones, and within 25% four times in five, though small ones can be far off."}, "notes": ["The gradients are for atoms at rest. Vzz is the tensor's principal value of largest size. A coupling is the size of eQVzz/h, for the isotope's tabulated quadrupole moment Q (Stone, IAEA, INDC(NDS)-0833, 2021). A site's number counts its element's sites in the structure's order.", "The remaining notes are on the crystal's structure and ground state.", "In a wide-gap oxide of Ti, V, Nb, Ta, Mo or W, the gap in r²SCAN is typically 0 to 15% below the measured edge of absorption, by our tests."], "caution": "The crystal's structure or ground state is in some doubt; see the notes after the results.", "values": {"sites": {"Ba1": {"Vzz_1e21_V_per_m2": -1.03, "asymmetry": 0.0, "isotope": "137Ba", "quadrupole_coupling_size_MHz": 5.89, "highest_NQR_line_MHz": 2.94}, "Ba2": {"Vzz_1e21_V_per_m2": -31.9, "asymmetry": 0.0, "isotope": "137Ba", "quadrupole_coupling_size_MHz": 182, "highest_NQR_line_MHz": 91.0}, "Ba3": {"Vzz_1e21_V_per_m2": 10.7, "asymmetry": 0.0, "isotope": "137Ba", "quadrupole_coupling_size_MHz": 60.8, "highest_NQR_line_MHz": 30.4}, "Nb": {"Vzz_1e21_V_per_m2": 4.23, "asymmetry": 0.0, "Vzz_axis": "along c", "isotope": "93Nb", "quadrupole_coupling_size_MHz": 32.7, "highest_NQR_line_MHz": 5.45}, "O1": {"Vzz_1e21_V_per_m2": 2.85, "asymmetry": 0.27, "isotope": "17O", "quadrupole_coupling_size_MHz": 1.77, "highest_NQR_line_MHz": 0.522}, "O2": {"Vzz_1e21_V_per_m2": -2.2, "asymmetry": 0.28, "isotope": "17O", "quadrupole_coupling_size_MHz": 1.36, "highest_NQR_line_MHz": 0.402}}}, "structure": {"cell": {"a": 5.941, "c": 8.32}, "sites": [["Ba", "1a", 0, 0, 0], ["Ba", "1b", 0, 0, 0.5], ["Ba", "2d", "1/3", "2/3", 0.2539], ["Nb", "2d", "1/3", "2/3", 0.8375], ["O", "3e", 0.5, 0, 0], ["O", "6i", 0.1747, 0.8253, 0.7251]], "relaxed_in": "r²SCAN", "starting_structure": "a calculated one from the Materials Project"}, "ground_state": {"method": "r²SCAN", "program": "dft", "energy_above_hull_meV_per_atom": 26, "magnetic_order": "none"}, "notes_on_the_results": {"notes": ["By Löwdin's projections, Nb's d orbitals hold 3.11 electrons, and dxy + dx²−y² − (dxz + dyz)/2 − dz² is +0.05, with z along the axis of Vzz. These counts move charge from anions to cations, so they compare only between sites with like neighbours, and to about 0.03 electron. A positive imbalance makes Vzz more positive, but uneven p orbitals, which aren't counted, often outweigh it.", "The remaining notes are on the crystal's structure and ground state.", "The crystal lies 26 meV per atom above another structure of this formula, one from the Materials Project in space group P6_3/m."]}, "run_times": {"this_property": ["r²SCAN single point with electric field gradients (15 atoms, 240 k-points): 36 s on 4 vCPUs (Intel Xeon).", "r²SCAN single point (15 atoms, 240 k-points): 15 s on 4 vCPUs (AMD EPYC).", "Together these used 3.4 vCPU-minutes."]}}